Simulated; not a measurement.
{"formula": "SmAlO3", "space_group": "Pnma", "property": "relaxed structure and formation energy", "method": {"name": "r²SCAN", "program": "our DFT code", "known_error": "On compounds of trivalent lanthanides with 4f in the core in our tests, it missed measured volumes by 1.5% and five formation enthalpies by 0.1 eV per atom on average. Its competing phases and elements may have used one too. Put on one zero, their energies agreed within 0.13 meV per atom in nine of ten, but about one magnetic run in fifty ended in another state."}, "notes": ["A learned potential took the relaxation's first steps, and DFT finished it. No distortion of lower symmetry was looked for, except any that an order of spins or orbitals brings, so the crystal may be unstable against one.", "The hull is built from a list of measured and predicted phases of these elements, in the same method. Most of those were relaxed by a learned potential and then loosely by DFT, which in a few left the potential's cell as it was.", "A label such as O1 counts that element's sites, in the structure's order.", "The formation energy is relative to rhombohedral Sm, fcc Al and O₂ molecules.", "Sm is calculated as trivalent, with its 4f electrons held in the core, so their moment and levels are left out. Its PAW file is pslibrary's, regenerated with an added f projector that was set by agreement with VASP.", "Holding 4f in the core leaves false steps in formation energy from one lanthanide to the next. In our tests against measurement, and relative to La₂O₃, the sesquioxides in plain r²SCAN are bound too weakly by 0.4 eV for each Pr, 0.25 for Nd and 0.1 for Sm, and too strongly by up to 0.1 for Tb to Er and 0.2 for Tm. Gd's and Lu's, with 4f in the valence, are 0.15 and 0.2 too weak on that scale. The steps are smaller in alloys. The energy above the hull mostly cancels these steps. A frozen 4f shell overstates the lanthanides' contraction. In our r²SCAN tests against measured cells, insulators' volumes were typically 2% too large with Pr or Nd and 1 to 2% too small with Dy to Tm, against 0.5% too large with Y, La or Lu. Sm's empty 4f level may really lie below the conduction band, and narrow the gap.", "The gap in r²SCAN is usually too narrow, unless a real 4f level lies inside it."], "values": {"formation_energy_eV_per_atom": -3.611, "energy_above_hull_meV_per_atom": 0, "band_gap_eV": 5.17, "gap_is_direct": false, "least_direct_gap_eV": 5.18, "density_g_per_cm3": 7.17, "volume_Å3_per_atom": 10.44, "magnetic_order_without_4f_moments": "none", "dimensions_of_bonding": 3, "is_polar": false, "nearest_neighbours_Å": {"Al–O": 1.9, "Sm–O": 2.33}, "neighbours": {"Sm": "9 O at 2.33 to 2.88 Å [1 more O at 2.97 Å]", "Al": "6 O at 1.90 Å [AlO₆ octahedron]", "O1": "2 Al at 1.90 Å (158° apart) and 3 Sm (1 at 2.33, 1 at 2.47 and 1 at 2.88 Å)", "O2": "2 Al at 1.90 Å (160° apart) and 3 Sm (1 at 2.37, 1 at 2.51 and 1 at 2.67 Å)"}, "shortest_distances_of_other_pairs_Å": {"Sm–Al": 3.11, "Sm–Sm": 3.68, "Al–Al": 3.73}, "lowest_mixture_of_other_formulas": [{"formula": "Sm3Al5O12", "space_group": "Ia-3d", "share_of_atoms": 0.571, "formation_energy_eV_per_atom": -3.529, "structure_is_from": "the Materials Project"}, {"formula": "Sm4Al2O9", "space_group": "P2_1/c", "share_of_atoms": 0.429, "formation_energy_eV_per_atom": -3.629, "structure_is_from": "the Materials Project"}], "energy_above_that_mixture_meV_per_atom": -39}, "measured": ["Measured at an unlisted temperature: a = 5.290 Å, b = 7.474 Å and c = 5.291 Å (Marezio et al., Journal of Solid State Chemistry 4, 11, 1972; COD 1524853). The relaxed volume is 0.2% smaller. In the measured cell, the relaxed fractional coordinates put every atom within 0.03 Å of its measured place.", "The measured static permittivity is 20.22, by microwave dielectric measurement, on a dense polycrystal (Li et al., Journal of Advanced Ceramics, 2020).", "Measured: density 7.18 g/cm³ (perovskite).", "Measured: formation enthalpy -1790 kJ/mol (perovskite, 298 K).", "Measured: volume 10.46 Å³/atom (diffraction)."], "structure": {"cell": {"a": 5.291, "b": 7.47, "c": 5.283}, "sites": [["Sm", "4c", 0.0292, 0.25, 0.4927], ["Al", "4a", 0, 0, 0], ["O", "4c", 0.4896, 0.25, 0.568], ["O", "8d", 0.2229, 0.5364, 0.7237]], "relaxed_in": "r²SCAN", "before_relaxation": {"source": "a measured one from the Crystallography Open Database", "space_group": "Pnma", "cell": {"a": 5.29, "b": 7.474, "c": 5.291}, "sites": [["Sm", "4c", 0.024, 0.25, 0.495], ["Al", "4a", 0, 0, 0], ["O", "4c", 0.4903, 0.25, 0.5644], ["O", "8d", 0.223, 0.5335, 0.7234]]}}, "notes_on_the_results": {"notes": ["Through its 9 O, Sm shares faces with 2 Al, edges with 6 Sm and 6 Al, and corners with 6 Sm. Through its 6 O, Al shares faces with 2 Sm, edges with 6 Sm, and corners with 6 Al (Al–O–Al 158 to 160°).", "Another structure of this formula, one built by analogy with a form of NdAlO₃, in space group R-3c, lies 3 meV per atom above the crystal, which counts as a tie, and has nearly the same volume.", "The relaxed crystal is itself among the listed phases, one from the Materials Project, and the Materials Project or the COD lists a sample in its space group.", "No moments survive from a start with parallel spins.", "The band gap is indirect, from the zone-boundary point k = (0.5, 0, 0.5) to Γ. The least direct gap lies at Γ. Here k is in the reciprocal axes of the conventional cell."]}, "run_times": {"relaxation_and_ground_state": ["The learned potential PET-OMat, first guess at the structure, which DFT may not use (20 atoms): 14 s on 4 vCPUs (AMD EPYC).", "Our DFT code, r²SCAN single point, 2 runs (20 atoms): 17 s (200 k-points) and 19 s (54 k-points, spin-polarised) on 4 vCPUs (Intel Xeon).", "Our DFT code, r²SCAN relaxation (20 atoms, 54 k-points, 6 steps): 15 s on 16 vCPUs (Intel Xeon).", "Our DFT code, r²SCAN single point with band energies (20 atoms, 54 k-points, bands at 80 k-points): 9 s on 16 vCPUs (AMD EPYC).", "Our DFT code, r²SCAN single point with band energies (20 atoms, 54 k-points, bands at 23 k-points): 13 s on 4 vCPUs (Intel Xeon).", "Together these used 11 vCPU-minutes."]}}